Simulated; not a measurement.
{"fragment": "Mo(CO)(NO)", "formula": "MoCNO2", "face": "Mo(111)", "about": "Part of a network of reactions for the thermal atomic layer deposition of Mo on itself. The slab was cut from the crystal at rev-vdW-DF2's lattice (a = 3.149 Å), and is 9.7 Å thick, with its lowest 50% of atoms held. In rev-vdW-DF2 its surface energy is 8% above that of the lowest face that was tried, (110). In rev-vdW-DF2's tests of this slab with Cl, CO and an adatom, a finer k-mesh than the energies' moved an energy of adsorption by up to 0.03 eV (1.5%), a wider cell (where the site was the same) by 0.010 eV (0.6%), and more held layers by 0.06 eV (3.7%), where the percentages are of those energies' mean size.", "method": "Plane-wave PAW DFT. rev-vdW-DF2 made the structures and vibrations, from starts that learned potentials proposed, and r²SCAN+rVV10, optB88-vdW and RPBE are single points on those structures. optB88-vdW is close kin to rev-vdW-DF2, so their agreement shows little, and RPBE has no dispersion, so it binds large fragments too weakly. A star marks what is adsorbed. Each fragment is alone in its cell on a clean face, where a film that grows is crowded and rough. Energies are electronic, with no zero-point energy unless they say so. The slab is Mo84, with its lowest 42 atoms held, in a cell of 1.20 nm² by 25 Å, with a dipole correction. Its k-mesh is 2×2 shifted for structures and 3×3 shifted for energies, which are extrapolated from a Gaussian smearing of 0.2 eV. Each energy had a search for lower electronic states. rev-vdW-DF2's also tested for a magnet, and the other methods have spin only where it found one. Free molecules and solids were relaxed in rev-vdW-DF2 too, in cells and meshes of their own, and each method has one cutoff for them and the slab. Atoms count as bonded within 1.22 times the sum of their covalent radii plus 0.1 Å, and hollows of different stacking aren't told apart. Wavenumbers are with the slab held still, so by the reduced mass the stretch of a bond to one of its atoms is too low, by up to about half where that atom is much the lighter.", "search": "The learned potential PET-MAD relaxed 112 starts, which were made by docking it at random sites. It then tried 96 changes to the lowest. Another learned potential relaxed 144 more starts. DFT relaxed 5 of the proposed structures.", "known_errors": ["Against 9 binding energies of H, O and small molecules on Ru, Rh and Ir, derived from measurements, the mean absolute error was 0.33 eV (29% of the mean size) in rev-vdW-DF2, 0.49 (43%) in r²SCAN+rVV10, 0.33 (29%) in optB88-vdW and 0.29 (25%) in RPBE. In rev-vdW-DF2, all of them were too strong. RPBE's error is mostly that of NH₃ and two alkanes, which it binds too weakly or not at all. In rev-vdW-DF2, 7 differences between them of over 0.2 eV (0.61 on average) were 25% off, and 100% had the right sign. So rev-vdW-DF2 missed our pass mark (0.2 eV and 25%, with differences under 50% off and 85% right in sign). Trends between faces are barely tested. No measured case had a halogen, a precursor or a large ligand, or was on Mo or a compound.", "In all 26 whole reactions that were checked against tabulated enthalpies (of metal halides, carbonyls and RuO₄), all four methods put the way from the gaseous precursor to the film too far uphill, by a mean 1.6 to 1.9 eV a molecule (47% to 57% of the mean size). Their spread doesn't show this error, and how it's shared among the steps is unknown.", "A random 75 early fragments were searched again, about three times as hard and from another seed. In rev-vdW-DF2 that found a state over 0.1 eV lower (3% of a mean formation energy) in 6 of them, by at most 0.8 eV. The larger ones among them had had about 50 to 65 starts on PET-MAD, where later ones have 112."], "first_starts_that_became_something_else_on_PET-MAD": {"MoN(CO)* + O*": 21, "MoON(CO)*": 3, "Mo(NO)* + CO*": 2}, "formation_energy_eV": {"reaction": "Mo(solid) + CH4(g) + 2 H2O(g) + NH3(g) → Mo(CO)(NO)* + 5.5 H2(g)", "rev-vdW-DF2": 1.62, "r²SCAN+rVV10": 1.86, "optB88-vdW": 1.48, "RPBE": 2.73, "range": "1.25 eV, 65% of their mean size (0.38 eV without RPBE)", "signs": "agree"}, "in_rev-vdW-DF2": {"bonded": "Mo to 7 Mo; C to 2 Mo; O to 2 Mo; N to 2 Mo", "bonds_to_the_slab_Å": {"Mo1–Mo(s)": [2.64, 2.69, 2.79, 2.99, 3.02, 3.04, 3.26], "C2–Mo(s)": [2.22, 2.52], "O3–Mo(s)": [2.29, 2.37], "N4–Mo(s)": [2.04, 2.07]}, "own_bonds_Å": {"Mo1–C2": 1.98, "C2–O3": 1.27, "Mo1–N4": 2.13, "Mo1–O5": 2.0, "N4–O5": 1.4}, "bader_charge_e": -1.61, "bader_charges_e": {"Mo1": 0.8, "C2": 0.05, "O3": -1.16, "N4": -0.71, "O5": -0.6}, "work_function_eV": {"clean": 4.27, "with_it": 4.73}, "d_band_centre_of_the_bonded_atoms_when_clean_eV": -0.16, "largest_move_of_a_slab_atom_Å": 0.16, "wavenumbers_cm-1": "112 130 138 159 189 206 294 327 393 439 473 488 524 896 1302", "poses_and_their_eV_above_it_on_the_structures_mesh": [["Mo to 7 Mo; C to 2 Mo; O to 2 Mo; N to 2 Mo", 0.0], ["Mo to 7 Mo; C to 1 Mo; N to 2 Mo", 0.18], ["Mo to 7 Mo; C to 1 Mo; O to 2 Mo; N to 1 Mo", 0.29]], "structure_Å": "Mo1 0.00 0.00 1.06; C2 1.01 -1.66 1.44; O3 1.36 -2.88 1.52; N4 -1.66 1.33 1.23; O5 -1.25 0.76 2.44; Mo(s) 0.06 0.21 -1.57; Mo(s) -2.47 0.71 -0.56; Mo(s) 0.91 -2.23 -0.71; Mo(s) 1.75 2.14 -0.66; Mo(s) -0.75 2.75 0.08; Mo(s) 2.60 -0.24 0.09; Mo(s) -1.68 -1.84 0.07; Mo(s) 1.74 -4.61 0.07"}, "doubts": ["Some of these results are doubtful; see the notes after them."], "notes_on_the_results": {"doubts": ["In DFT 2 of its 5 starts didn't stay whole, and the lowest of those became MoN(CO)* + O*, so this minimum may be a high and short-lived one, whose energy is no guide to how strongly the face binds it."]}, "run_times": ["a search for a fragment's poses with the learned potential PET-MAD (89 atoms): 907 s on 16 vCPUs (AMD EPYC).", "relaxations with a learned potential, and not DFT (89 atoms): 29 s on one shared H100.", "rev-vdW-DF2 relaxation of a slab, 6 runs (84 to 89 atoms): 71 to 599 s each on 16 vCPUs (AMD EPYC, Intel Xeon).", "rev-vdW-DF2 single point on a slab, with a search for lower electronic states, 3 runs (84 to 89 atoms): 55 to 929 s each on 16 vCPUs (AMD EPYC, Intel Xeon).", "r²SCAN+rVV10 single point on a slab, with a search for lower electronic states, 2 runs (84 to 89 atoms): 183 to 377 s each on 16 vCPUs (AMD EPYC).", "optB88-vdW single point on a slab, with a search for lower electronic states, 2 runs (84 to 89 atoms): 81 to 286 s each on 16 vCPUs (Intel Xeon).", "RPBE single point on a slab, with a search for lower electronic states, 2 runs (84 to 89 atoms): 100 to 168 s each on 16 vCPUs (AMD EPYC, Intel Xeon).", "rev-vdW-DF2 force constants of an adsorbate by finite differences in the DFT code (89 atoms): 936 s on 16 vCPUs (AMD EPYC)."]}